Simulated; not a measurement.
{"formula": "ZrNbAlC", "space_group": "P6_3mc", "property": "optical response and colour of a metal", "method": {"name": "r²SCAN", "program": "dft", "known_error": "In our tests on 21 metals, its reflectance near 633 nm missed the measured one by 4 percentage points in the median, but by 19 to 28 in copper, TiN and AuAl₂, and in an earlier test by 38 in VN."}, "notes": ["The spectrum is that of independent particles, without local fields or spin–orbit coupling. The free electrons' damping isn't calculated, but taken as 0.1 eV. The transitions between bands are smeared by 0.1 eV, and their lifetimes, which would smooth peaks and dips, are left out.", "A reflectance is a flat surface's at normal incidence, and the colour is that of its mirror reflection in daylight. They and ε are means over polarisations. The film is free-standing and has that mean ε, and the sunlight is AM1.5G. The sphere is far smaller than the wavelength, and a value for a range is a mean over photon energy. The dip is the lowest clear local minimum from 390 to 750 nm, and its place is only rough.", "The lowest plasmon is taken as the first energy at which ε₁ rises through zero with an ε₂ under 2, or under 5 if that zero is sharp. The strongest peak of energy loss can lie far higher. Over 8 eV ε₁ often grazes zero, so the plasmon can be many eV wide, and another zero could have counted. Its energy hasn't been tested against measurement."], "values": {"unscreened_plasma_energy_of_free_electrons_eV": 3.66, "least_unscreened_plasma_energy_over_polarisations_eV": 3.52, "polarisation_of_plasmon_and_onset": "none, as they are those of the mean ε", "lowest_plasmon_eV": 18.03, "interband_onset_eV": null, "reflectance_percent": {"450 nm": 50, "550 nm": 45, "633 nm": 46, "650 nm": 46}, "permittivity_at_633_nm": {"ε1": 5.8, "ε2": 17}, "dip_in_reflectance": {"wavelength_nm": 520, "reflectance_percent": 44}, "interband_ε2": {"0.5 eV": 18, "0.75 eV": 27, "1 eV": 31, "1.25 eV": 24, "1.5 eV": 22, "2 eV": 16, "3 eV": 14, "5 eV": 11}, "colour_CIELAB": {"L*": 73, "a*": 3, "b*": -4, "C*": 5}, "sunlight_absorbed_by_an_opaque_piece_percent": 49, "daylight_through_a_10_nm_film_percent": 27, "width_of_hyperbolic_range_eV": 0.0, "absorption_of_a_small_sphere_in_water_um2_per_um3": {"400 to 700 nm": 13, "700 to 1350 nm": 5.4}, "mean_interband_ε2_from_800_to_2500_nm": 25}, "structure": {"cell": {"a": 3.196, "c": 14.298}, "sites": [["Zr", "2b", "1/3", "2/3", 0], ["Nb", "2b", "1/3", "2/3", 0.3226], ["Al", "2b", "1/3", "2/3", 0.667], ["C", "2a", 0, 0, 0.4062]], "relaxed_in": "r²SCAN", "starting_structure": "a calculated one from the Open Quantum Materials Database"}, "ground_state": {"method": "r²SCAN", "program": "dft", "energy_above_hull_meV_per_atom": 47, "magnetic_order": "none"}, "notes_on_the_results": {"notes": ["The free electrons' plasma energy is 3.66 eV (3.7 across c and 3.5 along c). The mean ε₁ first rises through zero at 0.60 eV, but with an ε₂ of 29 that is too damped to count as a plasmon. The lowest zero that is sharp, or has little loss, is the plasmon at 18.03 eV.", "Up to 8 eV, the mean ε₂ of the transitions between bands has local peaks of 30 at 1.0 eV, 20 at 2.7 eV and 14 at 5.3 eV. It is already over 1 at 0.3 eV, the lowest energy that is looked at, so no onset is given. A clear window, in which it stays under 1 just above the plasmon, is looked for only where the plasmon lies under 5 eV.", "At 633 nm, depending on the polarisation, it reflects 47% across c and 45% along c, a contrast of 2 points.", "Between 0.5 and 5 eV, a small sphere of it in water absorbs with its most prominent peak at 4.24 eV, where its cross-section for each volume is 42 μm² per μm³ and ε is 0.50 + 8.6i for the polarisation that absorbs most. The sphere's plasmon needs ε₁ near −3.5 and a small ε₂.", "From 5.87 eV to 6.23 eV, ε₁ is negative for one polarisation and positive for another, and that is the widest of several such stretches. But to count as hyperbolic it has to be larger in size than ε₂ in both, and no such range is 0.05 eV wide. Within that stretch it comes nearest at 6.08 eV, where ε is −2.4 + 8.3i across c and 0.73 + 11i along c."]}, "run_times": {"this_property": ["r²SCAN single point with independent-particle optics (8 atoms, 588 k-points, 92 bands, k·p interpolation between the k-points): 61 s on 4 vCPUs (AMD EPYC)."]}}